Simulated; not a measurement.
{"formula": "PuRuSi", "space_group": "Pnma", "property": "magnetic ground state among collinear orders", "method": {"name": "r²SCAN", "program": "dft", "known_error": "On compounds of Ce, Yb and the actinides in our tests, it told rightly whether a magnet has a net moment or is an antiferromagnet in 29 of 41, and gave moments to 30 of 43 that have no magnetic order."}, "notes": ["The moments are spins alone, and a site's is that within a sphere whose radius is about 0.4 of its atom's shortest bond.", "The values with spin–orbit coupling rest on a further run, with no atom moved and the spins started along c. All the others leave it out. A small change in an actinide's spin doesn't show that the coupling matters little.", "A partly filled 5f shell has several states in r²SCAN, and a calculation can end in one that is up to 0.1 eV per atom above the lowest, with another gap and another ranking of the magnetic orders. In our tests, r²SCAN's volumes for metals with moments on plutonium ran from 6% too small to 10% too large.", "The moments on plutonium are the spins alone, without the orbital moment, which opposes the spin and is usually as large or larger. The real moments on plutonium, and their order, may be quite different, and in many such metals they vanish. With five 5f electrons plutonium's real moment is about 1 μB at most, and with six it is zero, so a larger spin here doesn't mean a larger real moment.", "DFT can miss strong correlation in the 5f bands of plutonium, so the real states at the Fermi level may be quite different.", "r²SCAN can give a metal moments that are too large, or that the real one lacks, and can choose the wrong order."], "caution": "Some of these results are doubtful; see the notes after them.", "structure": {"cell": {"a": 7.298, "b": 4.356, "c": 6.709}, "sites": [["Pu", "4c", 0.0174, 0.25, 0.1713], ["Ru", "4c", 0.3605, 0.25, 0.9309], ["Si", "4c", 0.1933, 0.25, 0.6107]], "relaxed_in": "r²SCAN", "starting_structure": "a calculated one from the Open Quantum Materials Database"}, "values": {"magnetic_order": "antiferromagnetic", "kind_of_order_is_decided_in_this_method": true, "net_moment_μB_per_formula_unit": 0.0, "site_moments_μB": {"Pu": [4.58, -4.58], "Ru": [0.18, -0.18]}, "with_spin_orbit": {"sizes_of_spin_moments_μB": {"Pu": 4.31, "Ru": 0.17}}, "without_it_on_the_same_k_points": {"sizes_of_spin_moments_μB": {"Pu": 4.58, "Ru": 0.18}}, "list_of_orders": [{"order": "the ground state's order (spins opposed in half of the Pu–Pu pairs at 3.17 Å, none at 3.83 Å and all at 6.73 Å)", "energy_meV_per_magnetic_atom": -11.1}, {"order": "spins opposed in none of the Pu–Pu pairs at 3.17 Å, all at 3.83 Å and none at 6.73 Å", "energy_meV_per_magnetic_atom": -9.2}, {"order": "spins opposed in half of the Pu–Pu pairs at 3.17 Å, all at 3.83 Å and all at 6.73 Å", "energy_meV_per_magnetic_atom": -6.7}, {"order": "spins opposed in half of the Pu–Pu pairs at 3.17 Å, all at 3.83 Å and none at 6.73 Å", "energy_meV_per_magnetic_atom": -2.7}, {"order": "parallel spins", "energy_meV_per_magnetic_atom": 0}, {"order": "spins opposed in all of the Pu–Pu pairs at 3.17 Å, all at 3.83 Å and none at 6.73 Å", "energy_meV_per_magnetic_atom": 8.0}]}, "ground_state": {"method": "r²SCAN", "program": "dft", "energy_above_hull_meV_per_atom": 0}, "notes_on_the_results": {"notes": ["By their coarse meshes of k-points, the list's energies can be several meV off.", "Learned potentials relaxed some other structures of this formula and put them higher, and DFT didn't calculate them, so one may still be lower.", "Spins are opposed in half of the Pu–Pu pairs at 3.18 Å and in none at 3.80 Å. The spins form alternating (011) layers, 3.7 Å apart.", "This is the lowest state found from 13 collinear starts. The list's distances and energies, per Pu, are from rougher runs with fewer k-points, on the structure to which parallel spins first relaxed. With the two compared states relaxed and with the full k-points, this state lies 9.3 meV per Pu below parallel spins. The list leaves out further states, from +2.1 up.", "Parallel spins gain 10.7 meV per Pu by a distortion that changes the crystal's symmetry, to which an opposed order led, and the comparison allows for that. Much of that gain may come from another filling of the f orbitals, and not from the atoms' moves."]}}